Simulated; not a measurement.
{"formula": "C2H8N2", "space_group": "P2_1/c", "property": "orbital make-up of the electronic states", "method": {"name": "r²SCAN+rVV10, with Löwdin's projections of the states", "program": "our DFT code", "known_error": "In our tests on 61 crystals, our DFT code and VASP agreed within 0.05 eV on a centre and 1 point on a share nine times in ten, but another choice of orbitals often changes a share by 10 to 60% of itself, and typically moves a centre by 0.1 eV, or by 0.3 for an early metal's d and 0.7 for a metal's p."}, "notes": ["Our DFT code projects the states on free atoms' orbitals, made orthogonal by Löwdin's method, and our own script averages over energy, so counts and shares are approximate.", "A shell's centre is the mean energy of the middle 80% of its filled states, over all its element's atoms, and its marks are the means around their 10% and 90% points. Its count includes its share of the bonds, so a formally empty shell has one too.", "What a shell has below the lowest energy that is counted, as in the 2s bands of N, O and F, is left out, so its count can be short.", "Energies are from the valence-band top, and states are counted down to −12 eV. A shell may have gaps between its marks, so its centre is a mean and needn't be a level. Weight in a distant band can pull a mark far out, and the centre too.", "The shares of the highest filled and the lowest empty state are means over any states that are degenerate with them. Those within 0.3 eV can differ, since a flatter band nearby can outweigh that state.", "The remaining notes are on the crystal's structure and ground state.", "In a crystal of molecules, the gap in r²SCAN+rVV10 was typically 35 to 45% narrower than by G₀W₀ in our tests."], "caution": "Some of these results are doubtful; see the notes after them.", "structure": {"cell": {"a": 4.904, "b": 6.934, "c": 5.337, "beta": 114.89}, "sites": [["C", "4e", 0.0528, 0.0722, 0.1191], ["H", "4e", 0.0225, 0.0077, 0.2935], ["H", "4e", 0.0934, 0.6993, 0.444], ["H", "4e", 0.3946, 0.1976, 0.0529], ["H", "4e", 0.4999, 0.0153, 0.2679], ["N", "4e", 0.3657, 0.1341, 0.2138]], "relaxed_in": "r²SCAN+rVV10", "starting_structure": "a measured one from the Crystallography Open Database"}, "values": {"filled_shells": {"C 2p": {"electrons_per_atom": 2.9, "centre_eV": -5.41, "lower_mark_eV": -8.7, "upper_mark_eV": -2.7}, "H 1s": {"electrons_per_atom": 0.6, "centre_eV": -5.66, "lower_mark_eV": -9.9, "upper_mark_eV": -3.0}, "N 2p": {"electrons_per_atom": 4.1, "centre_eV": -4.35, "lower_mark_eV": -8.2, "upper_mark_eV": -0.4}}, "shares_within_0.3_eV_of_the_valence_band_top_percent": {"N 2p": 77, "C 2p": 12, "H 1s": 4, "the rest": 7}, "shares_within_0.3_eV_of_the_conduction_band_bottom_percent": {"H 1s": 40, "C 2p": 15, "N 2p": 3, "the rest": 42}, "shares_of_the_highest_filled_state_percent": {"N 2p": 78, "C 2p": 14, "H 1s": 2, "the rest": 6}, "shares_of_the_lowest_empty_state_percent": {"H 1s": 40, "C 2p": 15, "N 2p": 1, "the rest": 44}}, "ground_state": {"method": "r²SCAN+rVV10", "program": "our DFT code", "energy_above_hull_meV_per_atom": 86, "magnetic_order": "none"}, "notes_on_the_results": {"notes": ["The rest of the states lies in shells that aren't named, such as most elements' outer s, or in no orbital, as between the atoms. At the conduction-band bottom it is so large that the named shells are a poor description.", "The remaining notes are on the crystal's structure and ground state.", "Its volume ends 9% smaller than in the measured structure from which it began. The calculation leaves out thermal and zero-point expansion."]}, "run_times": {"this_property": ["Our DFT code, r²SCAN+rVV10 single point with density of states (24 atoms, 120 k-points, 1,248-point k-mesh for the density of states): 26 s on 16 vCPUs (Intel Xeon)."]}}